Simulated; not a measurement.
{"formula": "C14H26N2O12Zn", "space_group": "P-1", "property": "band gap", "method": {"name": "HSE06, without phonons or spin–orbit coupling, but for the values that name the coupling", "program": "dft"}, "notes": ["HSE06's band edges were sought on its k-mesh, at points where the ground state's bands lie at or near their edges, and where its own levels pointed to a narrower gap. So a place that symmetry doesn't fix is usually taken from those bands, and is only rough.", "Coordinates of k are in the reciprocal axes of the conventional cell."], "values": {"band_gap_eV": 4.22, "gap_type": "indirect, but nearly direct", "valence_top_at": "near k = (0.25, 0, 0.25)", "conduction_bottom_at": "zone-boundary point k = (0.5, 0.5, 0.5)", "least_direct_gap_eV": 4.25, "least_direct_gap_at": "zone-boundary point k = (0.5, 0, 0.5)", "band_gap_with_spin_orbit_eV": 4.21}, "structure": {"cell": {"a": 6.74, "b": 7.759, "c": 9.667, "alpha": 79.62, "beta": 86.19, "gamma": 71.97}, "sites": [["N", "2i", 0.0388, 0.8066, 0.188], ["H", "2i", 0.0759, -0.0158, 0.6957], ["H", "2i", 0.1064, 0.1851, 0.4752], ["H", "2i", 0.1223, 0.357, 0.299], ["H", "2i", 0.145, 0.5798, 0.0892], ["H", "2i", 0.2412, 0.0893, 0.1724], ["H", "2i", 0.2418, 0.1961, 0.0182], ["H", "2i", 0.3093, 0.7663, 0.8671], ["H", "2i", 0.3996, 0.8166, 0.997], ["H", "2i", 0.3815, 0.3817, 0.8395], ["H", "2i", 0.4022, 0.9058, 0.4069], ["H", "2i", 0.4176, 0.3694, 0.6092], ["H", "2i", 0.4463, 0.1739, 0.8128], ["H", "2i", 0.5016, 0.0537, 0.3318], ["Zn", "1a", 0, 0, 0], ["C", "2i", 0.0081, 0.5638, 0.4348], ["C", "2i", 0.0293, 0.1317, 0.6916], ["C", "2i", 0.047, 0.2465, 0.5676], ["C", "2i", 0.0787, 0.5009, 0.3082], ["C", "2i", 0.0923, 0.6254, 0.1888], ["C", "2i", 0.3972, 0.6462, 0.6458], ["C", "2i", 0.4527, 0.4946, 0.5625], ["O", "2i", 0.1497, 0.1591, 0.0936], ["O", "2i", 0.2923, 0.8652, 0.9237], ["O", "2i", 0.3512, 0.6036, 0.774], ["O", "2i", 0.4005, 0.8045, 0.5879], ["O", "2i", 0.4038, 0.2521, 0.8855], ["O", "2i", 0.4225, 0.9728, 0.3131]], "relaxed_in": "r²SCAN+rVV10", "starting_structure": "a measured one from the Crystallography Open Database"}, "ground_state": {"method": "r²SCAN+rVV10", "program": "dft", "energy_above_hull_meV_per_atom": 115, "band_gap_eV": 2.87, "magnetic_order": "none"}, "notes_on_the_results": {"notes": ["The gap with spin–orbit coupling is HSE06's, less the 0.01 eV that the coupling takes from the gap in r²SCAN on this structure.", "The remaining notes are on the crystal's structure and ground state.", "Its volume ends 6% smaller than in the measured structure from which it began. The calculation leaves out thermal and zero-point expansion."], "on_the_method": {"known_error": "In our tests on crystals other than halides to which it gave 4 to 6 eV, HSE06 missed 14 measured band gaps by 0.4 eV on average, nearly always too narrow, and 28 edges of absorption by as much, either way."}}, "run_times": {"this_property": ["HSE06 single point with band energies (55 atoms, 24 k-points, bands at 4 k-points): 38 s on 32 vCPUs (AMD EPYC).", "r²SCAN single point, 2 runs (55 atoms): 9 s (24 k-points) and 21 s (90 k-points) on 16 vCPUs (AMD EPYC).", "r²SCAN single point with band energies, 2 runs (55 atoms, 24 k-points): 17 s (bands at 59 k-points) and 23 s (bands at 107 k-points) on 16 vCPUs (AMD EPYC).", "r²SCAN+SOC single point with band energies (55 atoms, 24 k-points, with a search for the band edges over many further k-points): 31 s on 16 vCPUs (AMD EPYC).", "Together these used 47 vCPU-minutes.", "Of these, the runs added for a study of the band edges with spin–orbit coupling (methods run: r²SCAN, r²SCAN+SOC) used 27 vCPU-minutes.", "A calculation may also rest on runs that weren't added for it."]}}